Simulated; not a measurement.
{"formula": "Co2FeAl0.5Si0.5", "space_group": "Fm-3m", "property": "random alloy", "of": {"alloy": "Co2FeAl1-xSix", "x": 0.5}, "method": {"name": "r²SCAN on a special quasirandom cell of 64 atoms, at 0 K and without the entropy of mixing", "program": "The DFT code, and icet 4.0 for the arrangement", "known_error": "We have no test on such alloys, and in our tests on eight alloys of two metals, the mixing energy missed the measured or fitted one by 17 meV per atom on average, and by 48 in Cu–Au."}, "notes": ["In our tests on metals, r²SCAN made strong magnets' moments 14% too large on average, and gave moments to many that have no magnetic order, which can also shift a mixing energy.", "The distances are means over each shared site's 8 nearest atoms.", "r²SCAN puts the magnetic metals Cr, Fe and Co too low in energy beside many of their compounds, so one that has been made can seem unstable, most of all where that element is among its competing phases. In our tests, the formation energies of CoSb, Co₂P, Zr₂Co, HfCo₂, FeGe, FeSi and Cr₃Si lay about 0.1 to 0.2 eV per atom above measured ones, but those of Pt's alloys with Cr or Fe (CrPt₃, FePt, FePt₃ and Fe₃Pt) lay about as far below."], "structure": {"cell": {"a": 5.628}, "sites": [["Co", "8c", 0.25, 0.25, 0.25], ["Fe", "4a", 0, 0, 0], [{"Al": 0.5, "Si": 0.5}, "4b", 0.5, 0.5, 0.5]], "relaxed_in": "r²SCAN", "starting_structure": "one between the relaxed Co2FeAl and Co2FeSi, both begun in the structure of Co2FeAl, which is a calculated one from the Materials Project"}, "values": {"mixing_energy_meV_per_atom": -20.7, "interaction_parameter_eV_per_shared_site": -0.331, "formation_energy_eV_per_atom": -0.426, "net_spin_moment_μB_per_atom": 1.37, "mean_sizes_of_spin_moments_in_atomic_spheres_μB": {"Co": 1.42, "Fe": 3.01, "Al": 0.07}, "density_g_per_cm3": 7.5, "volume_Å3_per_atom": 11.14, "volume_above_vegards_law_percent": -0.1, "mean_nearest_neighbour_distances_Å": {"Co–Al": 2.46, "Co–Si": 2.42}}, "ground_state": {"method": "r²SCAN", "program": "dft", "energy_above_hull_meV_per_atom": 0}, "notes_on_the_results": {"notes": ["Among measured and predicted phases the hull is of Fe2Co4AlSi (R-3m), and lies 22 meV per atom below the end members in this structure, from which the mixing energy is taken.", "The mixing energy takes the end members on their usual meshes, and would be −20.8 meV per atom with them on the cell's own k-points. In our tests on small cells of metals, the k-points left errors of up to 4 meV per atom in the mixing energy.", "The cell's spins were started in the ferromagnetic order that was found for Co2FeSi, but any on Al as they lie in Co2FeAl. No other start was tried, so a lower state may exist, and a real alloy's spins may be disordered. The mixing energy is taken from each end member's own lowest state, which for Co2FeAl is ferromagnetic.", "The structure is the supercell's average, in Co2FeAl's symmetry, and the atoms lie up to 0.05 Å from its sites. A learned potential took the relaxation's first steps, and DFT finished it.", "The formation energy is relative to ferromagnetic fcc Co (lower in r²SCAN than its usual form), ferromagnetic bcc Fe, fcc Al and diamond Si.", "Another structure of this formula, one built by analogy with a form of Fe₂Co₄GaSi, in space group R-3m, lies 1 meV per atom below the crystal, which counts as a tie, and has nearly the same volume."]}, "run_times": {"this_property": ["r²SCAN single point, 7 runs: from 4 s (4 atoms, 1,024 k-points, light settings) to 24 s (8 atoms, 512 k-points, spin-polarised, light settings) on 4 vCPUs (Intel Xeon), summing to 88 s.", "r²SCAN single point (16 atoms, 256 k-points, spin-polarised, light settings): 9 s on 16 vCPUs (Intel Xeon).", "r²SCAN relaxation (4 atoms, 9×9×9 k-mesh, spin-polarised, 7 steps): 15 s on 4 vCPUs (Intel Xeon).", "r²SCAN relaxation, 3 runs (spin-polarised): from 6 s (4 atoms, 17×17×17 k-mesh, 5 steps) to 11 s (8 atoms, 392 k-points, 7 steps) on 16 vCPUs (Intel Xeon), summing to 25 s.", "r²SCAN single point, 3 runs (spin-polarised, light settings): from 7 s (4 atoms, 1,024 k-points) to 5.5 min (8 atoms, 512 k-points) on 4 vCPUs, summing to 5.9 min.", "r²SCAN single point with band energies, 2 runs (4 atoms, 17×17×17 k-mesh, spin-polarised): 11 s (bands at 5 k-points) and 19 s (bands at 145 k-points) on 4 vCPUs (Intel Xeon).", "The learned potential PET-OMat, first guess at the structure, which DFT may not use (4 atoms): 11 s on 4 vCPUs (AMD EPYC).", "r²SCAN single point, 11 runs: from 5 s (4 atoms, 6×6×6 k-mesh, spin-polarised) to 16 s (8 atoms, 512 k-points, spin-polarised, light settings) on 4 vCPUs (AMD EPYC), summing to 99 s.", "r²SCAN single point, 5 runs (spin-polarised): from 7 s (8 atoms, 1,323 k-points) to 7.8 min (64 atoms, 5×5×5 k-mesh) on 16 vCPUs (AMD EPYC), summing to 8.4 min.", "r²SCAN relaxation (4 atoms, 1,024 k-points, spin-polarised, 5 steps): 10 s on 4 vCPUs (AMD EPYC).", "r²SCAN relaxation, 6 runs (spin-polarised): from 7 s (4 atoms, 17×17×17 k-mesh, 4 steps) to 7.5 min (64 atoms, 4×4×4 k-mesh, 4 steps) on 16 vCPUs (AMD EPYC), summing to 8.5 min.", "r²SCAN single point with band energies, 3 runs (4 atoms, 17×17×17 k-mesh, spin-polarised): from 13 s (bands at 12 k-points) to 18 s (bands at 177 k-points) on 4 vCPUs (AMD EPYC), summing to 44 s.", "The learned potential PET-OMat, relaxations of the shaken end members, with the choice of their supercell (64 atoms): 18 s on 4 vCPUs (AMD EPYC).", "icet and the learned potential PET-OMat, search for a special quasirandom structure, and its relaxation to start DFT from (64 atoms): 20 s on 4 vCPUs (AMD EPYC).", "Together these used 5.4 vCPU-hours.", "Its runs, timed or not, include those on its pure end members."]}}